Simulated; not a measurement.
{"formula": "KIn2TiCl6", "space_group": "P-1", "property": "refractive index and optical absorption", "method": {"name": "r²SCAN+U+rVV10 by independent particles, moved to HSE06's gap, without excitons, local fields, phonons or spin–orbit coupling", "program": "dft", "known_error": "We have no test on magnets, and in our tests on 54 other crystals with direct gaps over 1.2 eV, it missed the refractive index measured below the gap by 3% on average."}, "notes": ["In a magnet one shift for all transitions is crude, and those within an ion's own shell, which colour many such crystals, are missing.", "Spin–orbit coupling, which is left out, may change the gap and this spectrum.", "HSE06 can hold up moments and open a false gap in a compound that is really a metal, as many with one d electron or a mixed valence are.", "The onsets share the error of HSE06's gap. In our tests on 44 magnetic insulators of 3d metals, HSE06 missed the measured gap, mostly an edge of absorption, by 0.7 eV on average, and was usually too wide.", "Coordinates of k are in the reciprocal axes of the conventional cell.", "The remaining notes are on the crystal's structure and ground state.", "In our tests on five chlorides and bromides, the gap in r²SCAN with a U was up to 1.5 eV too narrow.", "r²SCAN+U+rVV10 can choose the wrong magnetic order, or give one to a crystal that really has none.", "A U can give moments to a compound with one d electron that really has none, as it does the metal SrVO₃, and VO₂, whose ions really pair.", "With a U, an order of the d orbitals can distort a crystal far more than it really does."], "caution": "Some of these results are doubtful; see the notes after them.", "values": {"refractive_index_at_long_wavelengths": 1.93, "electronic_permittivity": 3.72, "refractive_index_at_589_nm": 2.0, "refractive_index_at_589_nm_by_polarisation": {"at 39° from a": 1.97, "at 6° from c": 2.01, "at 23° from b": 2.03}, "birefringence_at_long_wavelengths": 0.053, "birefringence_at_589_nm": 0.065, "abbe_number": null, "onset_of_direct_absorption_at_1_per_μm_eV": 2.63, "onset_above_band_gap_eV": 0.26, "onset_of_direct_absorption_at_10_per_μm_eV": 3.56, "direct_absorption_at_589_nm_per_μm": 0, "efficiency_of_an_ideal_solar_cell_0.5_μm_thick_by_direct_absorption_percent": 4.7}, "structure": {"cell": {"a": 6.939, "b": 6.978, "c": 6.992, "alpha": 68.94, "beta": 68.62, "gamma": 69.42}, "sites": [["K", "1a", 0, 0, 0], ["In", "2i", 0.2574, 0.2785, 0.2515], ["Ti", "1h", 0.5, 0.5, 0.5], ["Cl", "2i", 0.1829, 0.674, 0.3641], ["Cl", "2i", 0.3173, 0.6351, 0.8173], ["Cl", "2i", 0.3692, 0.1882, 0.6781]], "relaxed_in": "r²SCAN+U+rVV10 (U = 1.4 eV on Ti)", "starting_structure": "a calculated one from the Alexandria database"}, "ground_state": {"method": "r²SCAN+U+rVV10", "program": "dft", "energy_above_hull_meV_per_atom": 14, "magnetic_order": "ferromagnetic", "kind_of_order_is_decided_in_this_method": false}, "notes_on_the_results": {"notes": ["Every transition is moved up by 0.92 eV, which makes the least direct gap 2.61 eV, as in HSE06. The band gap in HSE06 is 2.36 eV, and without phonons nothing is absorbed between the two.", "The transition across r²SCAN+U+rVV10's least direct gap, at the zone-boundary point k = (0.5, 0.5, 0.5), is forbidden or nearly so: its Kane energy 2|p|²/m is under 0.01 eV. The first transition at that point whose mean Kane energy is 1 eV or more lies 2.16 eV higher.", "Some polarisation reaches 1 per μm at 2.61 eV, but from 2.87 to 3.38 eV none does, and only at 3.43 eV do they all. The first polarisation lies at 42° from c and the last at 11° from a, 74° apart. In between, the strongest absorption falls back to 0.00 per μm, at 3.20 eV.", "Up to 10 eV, the mean ε₂, smoothed by 0.1 eV, has peaks of 0.93 at 3.6 eV, 1.0 at 4.1 eV and 5.9 at 6.8 eV.", "The mean index rises by 0.0840 from 656 to 486 nm, for an Abbe number of 12.0, which doesn't count, since the crystal absorbs at or near those wavelengths.", "Sunlight (AM1.5G) offers 8.0 mA/cm² above the band gap of 2.36 eV, of which a film 500 nm thick on a mirror, with no reflection at its front, absorbs 2.5 by direct transitions. With only the radiative loss of a perfect absorber with that gap, a film's efficiency would be 4.7%.", "A weaker band lies below the main absorption, and the onset at 1 per μm may be either's.", "The remaining notes are on the crystal's structure and ground state.", "The crystal's relaxation moved far from the starting structure.", "The crystal's relaxation began in space group R3 with 10 atoms in the primitive cell, and didn't keep that symmetry.", "The magnetic order is undecided, since the lowest states are too close to rank with confidence.", "The gap depends on the order: in r²SCAN+U+rVV10 and on the same k-points, another state, with opposed spins and no net moment, has a gap that is 0.29 eV wider."]}, "run_times": {"this_property": ["HSE06 single point with band energies (10 atoms, 3×3×3 k-mesh, bands at 7 k-points, spin-polarised): 82 s on 16 vCPUs (Intel Xeon).", "r²SCAN+U+rVV10 single point with independent-particle optics (10 atoms, 144 k-points, 36-point k-mesh for the optics, 101 bands, k·p interpolation between the k-points, spin-polarised): 46 s on 16 vCPUs (AMD EPYC).", "r²SCAN+U+rVV10 single point with independent-particle optics (10 atoms, 144 k-points, 1 k-point for the optics, 24 empty bands, spin-polarised): 82 s on 16 vCPUs (AMD EPYC).", "Together these used 56 vCPU-minutes."]}}